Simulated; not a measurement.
{"formula": "Rb2KTl3F6", "space_group": "C2/m", "property": "relaxed structure and formation energy", "method": {"name": "r²SCAN", "program": "our DFT code", "known_error": "On oxides and halides in our tests, it missed measured formation enthalpies by 0.07 eV per atom and volumes by 1% on average. Its competing phases and elements may have used any of our builds. Put on one zero, their energies agreed within 0.13 meV per atom in nine of ten, but about one magnetic run in fifty ended in another state."}, "notes": ["A learned potential took the relaxation's first steps, and DFT finished it. No distortion of lower symmetry was looked for, except any that an order of spins or orbitals brings, so the crystal may be unstable against one.", "The values with spin–orbit coupling rest on a further run, with no atom moved. All the others leave it out. In our tests on six compounds, our DFT code and VASP differed by 0.01 eV per atom on average in the coupling's effect on the formation energy.", "The hull is built from a list of measured and predicted phases of these elements, in the same method. Most of those were relaxed by a learned potential and then loosely by DFT, which in a few left the potential's cell as it was.", "Without spin–orbit coupling, which lowers free atoms of Tl, Pb, Bi and Po, the cohesive energy is too high.", "A label such as Tl1 counts that element's sites, in the structure's order.", "The formation energy is relative to bcc Rb, bcc K, hcp Tl and F₂ molecules.", "Our list of phases has no other structure of this formula, so none was compared.", "Without spin–orbit coupling, the gap in r²SCAN of a halide of Tl or Pb is typically about 10% too narrow.", "With spin–orbit coupling a gap in r²SCAN is usually too narrow, so it needn't be nearer the real one than the gap without."], "values": {"formation_energy_eV_per_atom": -2.357, "energy_above_hull_meV_per_atom": 29, "cohesive_energy_eV_per_atom": 3.51, "band_gap_eV": 3.92, "gap_is_direct": false, "least_direct_gap_eV": 3.99, "density_g_per_cm3": 6.05, "volume_Å3_per_atom": 21.43, "magnetic_order": "none", "formation_energy_with_spin_orbit_eV_per_atom": -2.312, "band_gap_with_spin_orbit_eV": 3.75, "least_direct_gap_with_spin_orbit_eV": 3.79, "dimensions_of_bonding": 3, "is_polar": false, "nearest_neighbours_Å": {"K–F": 2.59, "Tl–F": 2.66, "Rb–F": 2.78}, "neighbours": {"Rb": "6 F (4 at 2.78, 1 at 2.83 and 1 at 2.86 Å) [RbF₆ octahedron, angles 86 to 96°]", "K": "6 F (2 at 2.59 and 4 at 2.71 Å) [KF₆ octahedron]", "Tl1 and Tl2": "6 F at 2.66 to 3.05 Å [TlF₆ octahedron, uneven bonds, angles 86 to 93°]", "F1": "1 K at 2.59 Å, 3 Tl (2 at 2.71 and 1 at 3.05 Å) and 2 Rb at 2.78 Å", "F2": "3 Tl (1 at 2.74 and 2 at 2.83 Å) and 3 Rb (2 at 2.78 and 1 at 2.83 Å)", "F3": "3 Tl (1 at 2.66 and 2 at 2.84 Å), 2 K at 2.71 Å and 1 Rb at 2.86 Å"}, "shortest_distances_of_other_pairs_Å": {"Rb–Tl": 3.86, "K–Tl": 3.88, "Tl–Tl": 3.89, "Rb–K": 3.9, "Rb–Rb": 3.9, "K–K": 3.9}, "lowest_mixture_of_other_formulas": [{"formula": "TlF", "space_group": "Pbcm", "share_of_atoms": 0.5, "formation_energy_eV_per_atom": -1.882, "structure_is_from": "the Materials Project"}, {"formula": "RbF", "space_group": "Fm-3m", "share_of_atoms": 0.333, "formation_energy_eV_per_atom": -2.87, "structure_is_from": "the Materials Project"}, {"formula": "KF", "space_group": "Fm-3m", "share_of_atoms": 0.167, "formation_energy_eV_per_atom": -2.929, "structure_is_from": "the Materials Project"}], "energy_above_that_mixture_meV_per_atom": 29}, "structure": {"cell": {"a": 17.201, "b": 3.9, "c": 7.888, "beta": 103.61}, "sites": [["Rb", "4i", 0.333, 0, 0.6738], ["K", "2a", 0, 0, 0], ["Tl", "2c", 0, 0, 0.5], ["Tl", "4i", 0.3372, 0, 0.1651], ["F", "4i", 0.1548, 0, 0.0693], ["F", "4i", 0.1638, 0, 0.575], ["F", "4i", 0.496, 0, 0.2361]], "relaxed_in": "r²SCAN", "before_relaxation": {"source": "a calculated one from the Alexandria database", "space_group": "C2/m", "cell": {"a": 17.51, "b": 3.981, "c": 8.026, "beta": 103.54}, "sites": [["Rb", "4i", 0.3335, 0, 0.6716], ["K", "2a", 0, 0, 0], ["Tl", "2c", 0, 0, 0.5], ["Tl", "4i", 0.3376, 0, 0.1644], ["F", "4i", 0.1563, 0, 0.0723], ["F", "4i", 0.1645, 0, 0.578], ["F", "4i", 0.4966, 0, 0.237]]}}, "notes_on_the_results": {"notes": ["Through its 6 F, each Tl shares edges with 6 Tl. That count leaves out Rb and K.", "No moments survive from a start with parallel spins.", "The band gap is indirect, from a point near k = (0, 0.4, 0.5) to the zone-boundary point k = (1, 0, −0.5). The least direct gap lies at the zone-boundary point k = (0.5, 0.5, −0.5). Here k is in the reciprocal axes of the conventional cell."]}, "run_times": {"relaxation_and_ground_state": ["The learned potential PET-MAD, first guess at the structure, which DFT may not use (12 atoms): 10 s on 4 vCPUs (Intel Xeon).", "Our DFT code, r²SCAN single point, 3 runs (12 atoms): from 7 s (36 k-points, spin-polarised) to 12 s (24 k-points) on 4 vCPUs, summing to 31 s.", "Our DFT code, r²SCAN relaxation (12 atoms, 36 k-points, 5 steps): 12 s on 4 vCPUs (AMD EPYC).", "Our DFT code, r²SCAN single point with band energies (12 atoms, 36 k-points, bands at 89 k-points): 8 s on 16 vCPUs (Intel Xeon).", "Our DFT code, r²SCAN single point with band energies, 2 runs (12 atoms, 36 k-points): 12 s (bands at 15 k-points) and 20 s (bands at 61 k-points) on 4 vCPUs (Intel Xeon).", "Our DFT code, r²SCAN+SOC single point with band energies, 2 runs (12 atoms, 24 k-points): 8 s (bands at 11 k-points) and 8 s (with a search for the band edges over many further k-points) on 16 vCPUs (Intel Xeon).", "Together these used 12 vCPU-minutes."]}}